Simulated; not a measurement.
{"formula": "Pd3PtCu", "space_group": "P2_1/m", "property": "orbital make-up of the electronic states", "method": {"name": "r²SCAN, with Löwdin's projections of the states", "program": "our DFT code", "known_error": "In our tests on 61 crystals, our DFT code and VASP agreed within 0.05 eV on a centre and 1 point on a share nine times in ten, but another choice of orbitals often changes a share by 10 to 60% of itself, and typically moves a centre by 0.1 eV, or by 0.3 for an early metal's d and 0.7 for a metal's p."}, "notes": ["Our DFT code projects the states on free atoms' orbitals, made orthogonal by Löwdin's method, and our own script averages over energy, so counts and shares are approximate.", "A shell's centre is the mean energy of the middle 80% of its filled states, over all its element's atoms, and its marks are the means around their 10% and 90% points. Its count includes its share of the bonds, so a formally empty shell has one too.", "Energies are from the Fermi level, and states are counted down to −12 eV. A shell may have gaps between its marks, so its centre is a mean and needn't be a level. Weight in a distant band can pull a mark far out, and the centre too.", "Densities of states are of both spins, and are converged to about 5%, except beside narrow peaks and in dips. Those at the Fermi level are averaged over about 0.1 eV, so beside a steep edge they take in its tail.", "The rest of the states lies in shells that aren't named, such as most elements' outer s, or in no orbital, as between the atoms. Most metals' empty p shells aren't projected on, so their neighbours' counts and shares take in part of that weight.", "These states are calculated without spin–orbit coupling, which would split Pt 5d.", "The remaining notes are on the crystal's structure and ground state.", "The magnetic orders were compared without spin–orbit coupling, which is strong on Pt, and can change which is lowest."], "caution": "The crystal's structure or ground state is in some doubt; see the notes after the results.", "values": {"filled_shells": {"Pd 4d": {"electrons_per_atom": 9.3, "centre_eV": -2.67, "lower_mark_eV": -4.9, "upper_mark_eV": -0.6}, "Pt 5d": {"electrons_per_atom": 9.0, "centre_eV": -3.12, "lower_mark_eV": -5.3, "upper_mark_eV": -0.5}, "Cu 3d": {"electrons_per_atom": 9.8, "centre_eV": -1.98, "lower_mark_eV": -3.6, "upper_mark_eV": -0.7}}, "states_at_the_fermi_level_per_eV_per_atom": 1.06, "mean_states_per_eV_per_atom_in_ranges_from_the_fermi_level": {"−1.5 to 0 eV": 1.76, "−0.3 to 0 eV": 1.46, "0 to 0.3 eV": 0.97, "0 to 1.5 eV": 0.41}, "shares_at_the_fermi_level_percent": {"Pd 4d": 59, "Pt 5d": 27, "Cu 3d": 7, "the rest": 8}, "states_at_the_fermi_level_per_eV_per_atom_of_its_element": {"Pd 4d": 1.04, "Pt 5d": 1.42, "Cu 3d": 0.36}}, "structure": {"cell": {"a": 4.717, "b": 4.513, "c": 7.193, "beta": 109.2}, "sites": [["Pd", "2e", 0.0365, 0.25, 0.4014], ["Pd", "2e", 0.4414, 0.25, 0.1978], ["Pd", "2e", 0.8318, 0.25, 0.9965], ["Pt", "2e", 0.6304, 0.25, 0.6052], ["Cu", "2e", 0.2293, 0.25, 0.8011]], "relaxed_in": "r²SCAN", "starting_structure": "a calculated one from the Alexandria database"}, "ground_state": {"method": "r²SCAN", "program": "our DFT code", "energy_above_hull_meV_per_atom": 53, "magnetic_order": "ferromagnetic"}, "notes_on_the_results": {"notes": ["Within 1.5 eV of the Fermi level the density of states, per eV and atom and averaged over about 0.1 eV, is highest (2.22) at −0.75 eV. Within 1.5 eV of the Fermi level it is lowest (0.25) at +1.40 eV.", "The remaining notes are on the crystal's structure and ground state.", "DFT often gives a metal weak moments that the real one lacks, so this one's may not be real."]}, "run_times": {"this_property": ["Our DFT code, r²SCAN single point with density of states (10 atoms, 384 k-points, 2,250-point k-mesh for the density of states, spin-polarised): 2.0 min on 16 vCPUs (AMD EPYC)."]}}